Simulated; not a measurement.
{"material": "R-3m Bi₄Se₃(0001) on I4/mcm Zr₂Si(211)", "family": "joints between two conductors", "design": {"substrate": "Zr2Si", "film": "Bi4Se3", "fit": 1}, "method": "One abrupt interface between two stoichiometric slabs in vacuum, at 0 K, with the film strained to the substrate. Indices are on the axes of each space group's standard setting. Each crystal was relaxed beforehand in r²SCAN+rVV10 in VASP. The learned potential PET-MAD ranked its faces and endings, and with D3 chose the arrangement, and but for magnetic metals and some other magnets set the film's thinning and inner displacements and each slab's far face, which DFT holds as they are. r²SCAN+rVV10 in our DFT code (PAW, 480 eV, dipole correction) relaxed up to 6 Å on each side of the interface, and the same atoms of each slab alone, for up to three pairs of endings. The values are those of the pair with the highest work of separation less the cost of its two cuts, which is the potential's less what the bare slabs gain in DFT.", "check_against_measurements": {"summary": "The works were compared with published values for 30 pairs. The 6 pairs of solid elements, whose values rest on estimated surface energies, were 0.27 J/m² off (root mean square), but the 24 of a metal on a carbide, nitride or boride, mostly measured as liquid drops and then raised by 28% (the median by which the solid metals' calculated surface energies exceed their liquids' measured surface tensions), were 1.3 J/m² too high on average, and their differences hardly beat predicting none (1.15 against 1.26 J/m²). The work functions of 41 faces, nearly all of elements, were 0.31 eV off, and 0.11 eV too low on average. Works between other compounds, and the distance, are unchecked. About a fifth of the library was added after this comparison: most of its magnets, ordered alloys and semimetals, every crystal of over 24 atoms, and those with Pr, Nd or a noble gas.", "properties": {"work of separation": {"bar": "missed, with an error in a change of 1.18 J/m², against a bar of 0.45 and 1.44 for predicting no change", "least_change_taken_as_resolved": "1.45 J/m²"}, "contact potential": {"bar": "missed, with an error in a change of 0.41 eV, against a bar of 0.30 and 0.82 for predicting no change", "least_change_taken_as_resolved": "0.45 eV"}}}, "warnings": ["Nothing tests how far the two crystals would react in time, or whether this interface could be grown. Other faces, endings or oxygen contents can give very different values."], "caution": "Some of these results are doubtful; see the notes after them.", "substrate": {"formula": "Zr2Si", "space_group": "I4/mcm", "lattice_lengths_A": [6.619, 6.619, 5.284], "face": "(211)", "cells_in_the_ending": 1, "outer_planes_before_relaxing": "ZrSi, Zr₂ at 0.6 Å, ZrSi at 1.2 Å, ZrSi at 2.7 Å", "on_the_relaxed_bare_face": "each element's outermost atom lies at a depth of 0.0 Å for Si and 0.3 Å for Zr", "bare_work_function_eV": 4.08}, "film": {"formula": "Bi4Se3", "space_group": "R-3m", "lattice_lengths_A": [4.275, 4.275, 40.73], "face": "(0001)", "cells_in_the_ending": 1, "outer_planes_before_relaxing": "Se, Bi at 1.5 Å", "on_the_relaxed_bare_face": "each element's outermost atom lies at a depth of 0.0 Å for Se and 1.5 Å for Bi", "note": "The lattice lengths are the unstrained crystal's, and the bare levels the strained film's.", "bare_work_function_eV": 4.67}, "fit": "6 cells of Bi₄Se₃(0001) on 2 of Zr₂Si(211), with [1-210] along [01-1], in 89.6 Å² and 102 atoms; the film is strained by −0.6% and −5.0% in the plane and +5.1% along its normal", "values": {"work_of_separation_J_per_m2": 2.08, "shortest_distance_across_A": 2.44, "contact_potential_eV": 0.59}, "standard_errors": {}, "definitions": {"work_of_separation_J_per_m2": "The energy to part the interface into two relaxed slabs, with the film still strained.", "shortest_distance_across_A": "The shortest distance between an atom of the substrate and one of the film.", "contact_potential_eV": "The film's work function less the substrate's, on the bare faces that join."}, "search": ["the learned potential PET-MAD, with D3's dispersion, relaxed 32 placings of 2 pairs of endings, and has a work of separation of 2.14 J/m² for this one", "Zr₂Si ends, before relaxing and in one cell of its face, in ZrSi, Zr₂ at 0.6 Å, ZrSi at 1.2 Å, ZrSi at 2.7 Å", "Bi₄Se₃ ends, before relaxing and in one cell of its face, in Se, Bi at 1.5 Å"], "other_endings": ["in the same DFT with Bi₄Se₃ ending in Bi, Bi at 1.7 Å, which ranks 0.65 J/m² behind: contact potential +0.09 eV and work of separation 1.43 J/m², with a bare work function of 4.17 eV for Bi₄Se₃ and Bi–Si nearest across (its joined cell's furthest atom, of Bi, moved 1.62 Å; less sure, for a rearranged joined cell)"], "bonding": "shortest distance across 2.44 Å (Se–Si, the film's atom first); contacts within 1.17 times their covalent radii and 0.7 Å of both atoms' shortest: Se–Si 1.1 per nm² at 2.44 Å, Se–Zr 17.8 per nm² at 2.61–2.97 Å, Bi–Si 2.2 per nm² at 2.67–2.97 Å, Bi–Zr 1.1 per nm² at 3.27 Å", "structure": {"cell_A": [[-1.479, 8.339, 0.0], [-10.749, 0.0, 0.0], [0.0, 0.0, 38.4]], "symbols": "Si Zr Zr Zr Zr Si Si Zr Zr Zr Zr Si Si Zr Zr Zr Zr Si Si Zr Zr Zr Zr Si Si Zr Zr Zr Zr Si Si Zr Zr Zr Zr Si Si Zr Zr Zr Zr Si Si Zr Zr Zr Zr Si Si Zr Zr Zr Zr Si Si Zr Zr Zr Zr Si Bi Bi Se Bi Se Bi Se Bi Bi Se Bi Se Bi Se Bi Bi Se Bi Se Bi Se Bi Bi Se Bi Se Bi Se Bi Bi Se Bi Se Bi Se Bi Bi Se Bi Se Bi Se", "substrate_atoms": 60, "positions_from_the_learned_potential_A": [[-0.79, 1.38, 6.57], [-3.53, 5.22, 6.88], [-6.29, 7.32, 7.14], [-3.51, 1.85, 7.23], [-0.93, 3.99, 7.59], [-3.58, 7.86, 7.73], [-4.92, 5.92, 9.1], [-0.71, 1.4, 9.35], [-3.51, 3.54, 9.65], [-2.23, 6.42, 9.77], [-3.51, 0.21, 10.11], [-0.83, 4.03, 10.39], [-2.13, 2.13, 11.67], [-4.8, 5.95, 11.91], [-2.22, 8.08, 12.25], [-4.82, 2.62, 12.39], [-2.23, 4.75, 12.72], [-3.43, 0.23, 12.96], [-6.22, 6.66, 14.28], [-2.03, 2.15, 14.46], [-4.83, 4.29, 14.87], [-3.52, 7.14, 14.96], [-4.87, 0.95, 15.27], [-2.1, 4.8, 15.48], [-3.42, 2.85, 16.78], [-6.13, 6.73, 17.08], [-2.01, 0.46, 17.4], [-0.73, 3.35, 17.38], [-3.37, 5.31, 17.91], [-4.64, 1.13, 17.91], [-6.16, 1.38, 6.57], [-8.9, 5.22, 6.88], [-11.67, 7.32, 7.14], [-8.89, 1.85, 7.23], [-6.3, 3.99, 7.59], [-8.96, 7.86, 7.73], [-10.29, 5.92, 9.1], [-6.09, 1.4, 9.35], [-8.89, 3.54, 9.65], [-7.6, 6.42, 9.77], [-8.88, 0.21, 10.11], [-6.2, 4.03, 10.39], [-7.5, 2.13, 11.67], [-10.17, 5.95, 11.91], [-7.59, 8.08, 12.25], [-10.19, 2.62, 12.39], [-7.61, 4.75, 12.72], [-8.8, 0.23, 12.96], [-11.57, 6.67, 14.21], [-7.41, 2.16, 14.49], [-10.15, 4.29, 14.82], [-8.9, 7.16, 15.0], [-10.21, 0.98, 15.28], [-7.47, 4.77, 15.63], [-8.79, 2.82, 16.87], [-11.51, 6.8, 16.93], [-7.37, 0.48, 17.55], [-6.17, 3.45, 17.81], [-8.97, 5.34, 17.91], [-10.04, 0.97, 18.07], [-8.02, 7.58, 31.83], [-4.94, 3.9, 30.02], [-6.41, 5.8, 27.25], [-7.9, 7.69, 25.69], [-8.57, 5.42, 23.81], [-6.32, 5.49, 21.94], [-7.71, 7.14, 19.31], [-4.19, 6.19, 31.83], [-1.11, 2.51, 30.02], [-2.58, 4.41, 27.25], [-4.07, 6.3, 25.69], [-4.85, 4.04, 23.8], [-2.4, 6.94, 21.49], [-4.46, 7.23, 19.28], [-11.11, 4.8, 31.83], [-8.03, 1.12, 30.02], [-9.5, 3.02, 27.25], [-10.99, 4.91, 25.69], [-1.08, 2.53, 23.82], [-9.53, 2.69, 21.98], [-11.52, 5.32, 19.12], [-7.28, 3.41, 31.83], [-5.68, 8.07, 30.02], [-5.67, 1.63, 27.25], [-7.16, 3.52, 25.69], [-7.92, 1.34, 23.79], [-5.58, 1.53, 20.37], [-7.9, 3.97, 20.0], [-3.45, 2.02, 31.83], [-1.85, 6.68, 30.02], [-1.84, 0.24, 27.25], [-3.33, 2.13, 25.69], [-5.6, 8.11, 23.86], [-2.65, 1.1, 21.92], [-4.49, 4.07, 20.06], [-10.37, 0.63, 31.83], [-8.77, 5.29, 30.02], [-10.24, 7.19, 27.25], [-10.25, 0.74, 25.69], [-1.66, 6.81, 24.06], [-9.01, 0.01, 20.66], [-1.06, 1.89, 19.52]], "relaxed_positions_A": [[-0.79, 1.38, 6.57], [-3.53, 5.22, 6.88], [-6.29, 7.32, 7.14], [-3.51, 1.85, 7.23], [-0.93, 3.99, 7.59], [-3.58, 7.86, 7.73], [-4.92, 5.92, 9.1], [-0.71, 1.4, 9.35], [-3.51, 3.54, 9.65], [-2.23, 6.42, 9.77], [-3.51, 0.21, 10.11], [-0.83, 4.03, 10.39], [-2.13, 2.13, 11.67], [-4.8, 5.95, 11.91], [-2.22, 8.08, 12.25], [-4.82, 2.62, 12.39], [-2.23, 4.75, 12.72], [-3.43, 0.23, 12.96], [-6.22, 6.65, 14.27], [-2.03, 2.15, 14.47], [-4.83, 4.28, 14.86], [-3.53, 7.13, 14.98], [-4.85, 0.93, 15.28], [-2.13, 4.78, 15.48], [-3.44, 2.84, 16.78], [-6.13, 6.73, 17.07], [-2.03, 0.46, 17.43], [-0.74, 3.35, 17.38], [-3.44, 5.34, 17.86], [-4.69, 1.13, 17.95], [-6.16, 1.38, 6.57], [-8.9, 5.22, 6.88], [-11.67, 7.32, 7.14], [-8.89, 1.85, 7.23], [-6.3, 3.99, 7.59], [-8.96, 7.86, 7.73], [-10.29, 5.92, 9.1], [-6.09, 1.4, 9.35], [-8.89, 3.54, 9.65], [-7.6, 6.42, 9.77], [-8.88, 0.21, 10.11], [-6.2, 4.03, 10.39], [-7.5, 2.13, 11.67], [-10.17, 5.95, 11.91], [-7.59, 8.08, 12.25], [-10.19, 2.62, 12.39], [-7.61, 4.75, 12.72], [-8.8, 0.23, 12.96], [-11.57, 6.67, 14.21], [-7.41, 2.15, 14.51], [-10.18, 4.28, 14.83], [-8.9, 7.16, 15.02], [-10.21, 0.96, 15.29], [-7.48, 4.76, 15.6], [-8.8, 2.81, 16.87], [-11.54, 6.76, 16.94], [-7.37, 0.47, 17.52], [-6.18, 3.48, 17.8], [-8.92, 5.37, 17.89], [-10.06, 0.96, 18.06], [-8.08, 7.54, 31.84], [-5.0, 3.87, 30.02], [-6.47, 5.77, 27.26], [-7.96, 7.65, 25.7], [-8.63, 5.39, 23.8], [-6.35, 5.5, 21.97], [-7.7, 7.17, 19.32], [-4.25, 6.15, 31.84], [-1.17, 2.48, 30.02], [-2.64, 4.38, 27.26], [-4.13, 6.26, 25.7], [-4.9, 3.99, 23.77], [-2.35, 6.84, 21.49], [-4.49, 7.24, 19.31], [-11.17, 4.76, 31.84], [-8.09, 1.09, 30.02], [-9.56, 2.99, 27.26], [-11.05, 4.87, 25.7], [-1.14, 2.51, 23.78], [-9.55, 2.66, 22.02], [-11.51, 5.31, 19.14], [-7.34, 3.37, 31.84], [-5.74, 8.04, 30.02], [-5.73, 1.6, 27.26], [-7.22, 3.48, 25.7], [-7.94, 1.28, 23.8], [-5.61, 1.58, 20.41], [-7.93, 3.98, 20.04], [-3.51, 1.98, 31.84], [-1.91, 6.65, 30.02], [-1.9, 0.21, 27.26], [-3.39, 2.09, 25.7], [-5.67, 8.06, 23.83], [-2.64, 0.99, 21.91], [-4.48, 4.09, 20.07], [-10.43, 0.59, 31.84], [-8.83, 5.26, 30.02], [-10.3, 7.16, 27.26], [-10.31, 0.7, 25.7], [-1.71, 6.78, 24.09], [-9.01, -0.02, 20.67], [-1.01, 1.89, 19.54]], "largest_force_eV_per_A": 0.025}, "notes_on_the_results": {"warnings": ["Bi₄Se₃ has few states at its Fermi level, which its faces, strain or doping can therefore move, and it's calculated without spin–orbit coupling.", "The joined cell has rearranged, moving an atom of Bi in Bi₄Se₃ by 2.5 Å, and another search could end elsewhere.", "The crystals have begun to react or mix, and the values include that. These atoms have lost at least half of their shortest bonds to their own crystal, and are bonded to the other: 1 Bi of Bi₄Se₃ (from Se to Si).", "In the joined cell, through much of the slab of Bi₄Se₃, some distances between neighbours have changed by about 0.5 Å beyond any strain, so it may no longer have the structure that is named."]}, "run_times": ["structure search with the learned potential PET-MAD and D3 (102 atoms): 238 s on 16 vCPUs (Intel Xeon).", "r²SCAN+rVV10 relaxation of a slab in our DFT code, 5 runs (42 to 102 atoms): 45 to 282 s each on 16 vCPUs (AMD EPYC, Intel Xeon).", "r²SCAN+rVV10 single point of a slab in our DFT code, 2 runs (102 atoms): 338 to 564 s each on 60 vCPUs (Intel Xeon).", "r²SCAN+rVV10 single point of a slab in our DFT code, 3 runs (42 to 60 atoms): 157 to 232 s each on 16 vCPUs (Intel Xeon)."]}